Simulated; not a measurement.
{"formula": "Hf2ZnIn", "space_group": "I4/mmm", "property": "orbital make-up of the electronic states", "method": {"name": "r²SCAN, with Löwdin's projections of the states", "program": "our DFT code", "known_error": "In our tests on 61 crystals, our DFT code and VASP agreed within 0.05 eV on a centre and 1 point on a share nine times in ten, but another choice of orbitals often changes a share by 10 to 60% of itself, and typically moves a centre by 0.1 eV, or by 0.3 for an early metal's d and 0.7 for a metal's p."}, "notes": ["Our DFT code projects the states on free atoms' orbitals, made orthogonal by Löwdin's method, and our own script averages over energy, so counts and shares are approximate.", "A shell's centre is the mean energy of the middle 80% of its filled states, over all its element's atoms, and its marks are the means around their 10% and 90% points. Its count includes its share of the bonds, so a formally empty shell has one too.", "In our tests against measurement (in arXiv:1505.05245 and arXiv:2007.11150), r²SCAN put the d states of Zn and Cd 1.6 to 3.2 eV too high.", "Energies are from the Fermi level, and states are counted down to −17 eV. A shell may have gaps between its marks, so its centre is a mean and needn't be a level. Weight in a distant band can pull a mark far out, and the centre too.", "Densities of states are of both spins, and are converged to about 5%, except beside narrow peaks and in dips. Those at the Fermi level are averaged over about 0.1 eV, so beside a steep edge they take in its tail.", "The rest of the states lies in shells that aren't named, such as most elements' outer s, or in no orbital, as between the atoms. Most metals' empty p shells aren't projected on, so their neighbours' counts and shares take in part of that weight.", "These states are calculated without spin–orbit coupling, which would split Hf 5d and In 5p."], "structure": {"cell": {"a": 4.321, "c": 8.393}, "sites": [["Hf", "4d", 0, 0.5, 0.25], ["Zn", "2a", 0, 0, 0], ["In", "2b", 0, 0, 0.5]], "relaxed_in": "r²SCAN", "starting_structure": "a calculated one from the Alexandria database"}, "values": {"filled_shells": {"Hf 5d": {"electrons_per_atom": 3.3, "centre_eV": -1.75, "lower_mark_eV": -5.2, "upper_mark_eV": -0.3}, "Zn 3d": {"electrons_per_atom": 9.9, "centre_eV": -7.22, "lower_mark_eV": -7.4, "upper_mark_eV": -7.1}, "In 5s": {"electrons_per_atom": 1.2, "centre_eV": -6.42, "lower_mark_eV": -8.3, "upper_mark_eV": -3.3}, "In 5p": {"electrons_per_atom": 2.7, "centre_eV": -2.83, "lower_mark_eV": -6.2, "upper_mark_eV": -0.7}}, "states_at_the_fermi_level_per_eV_per_atom": 0.69, "mean_states_per_eV_per_atom_in_ranges_from_the_fermi_level": {"−1.5 to 0 eV": 0.75, "−0.3 to 0 eV": 0.76, "0 to 0.3 eV": 0.57, "0 to 1.5 eV": 0.46}, "shares_at_the_fermi_level_percent": {"Hf 5d": 81, "In 5p": 10, "Zn 3d": 1, "the rest": 8}, "states_at_the_fermi_level_per_eV_per_atom_of_its_element": {"Hf 5d": 1.11, "Zn 3d": 0.016, "In 5s": 0.012, "In 5p": 0.29}}, "ground_state": {"method": "r²SCAN", "program": "our DFT code", "energy_above_hull_meV_per_atom": 62, "magnetic_order": "none"}, "notes_on_the_results": {"notes": ["Within 1.5 eV of the Fermi level the density of states, per eV and atom and averaged over about 0.1 eV, is highest (0.88) at −0.40 eV. It stays above half of that from −2.03 to +0.62 eV, which reaches beyond those 1.5 eV. Within 1.5 eV of the Fermi level it is lowest (0.38) at +1.20 eV."]}, "run_times": {"this_property": ["Our DFT code, r²SCAN single point with density of states (4 atoms, 9×9×9 k-mesh, 17×17×17 k-mesh for the density of states): 37 s on 4 vCPUs (Intel Xeon)."]}}